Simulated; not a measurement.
{"material": "amorphous Zr₅₇Hf₁₆Y₁₆Ti₁₁ oxide", "family": "amorphous high-κ oxides", "design": {"base": "Zr", "second": "Hf", "second_percent": 16, "third": "Ti", "third_percent": 11, "fourth": "Y", "fourth_percent": 16, "nitrogen": 0}, "nominal_atomic_percent": {"Hf": 5.48, "O": 65.75, "Ti": 3.77, "Y": 5.48, "Zr": 19.52}, "method": "One cell of this glass, which learned potentials quenched from the melt and DFT then relaxed. One cell's values scatter about the glass's. Springs kept the hot anions from pairing. So fast a quench leaves more disorder than a real glass has, and the composition may really crystallise or unmix. VASP then calculated the cells in r²SCAN+rVV10 at one k-point, without spin. A cell counts as relaxed if no force is over 0.15 eV/Å. A learned potential proposes how the ions follow a strain or a field, and directions in which it slides are pinned. That can leave one cell's modulus a fifth too high. The moduli are Voigt's averages, an upper bound. Neighbours are counted within 1.32 times the cation's usual distance to its three nearest anions, and their means are over the cations. The mean bond length averages each kind of bond's median. The formation energy is from the elements' crystals and molecules, whose runs had their own cutoff and k-meshes, with no correction. The electrons' responses are plain r²SCAN's. The spectrum is of independent electrons on a finer mesh, with the empty bands raised by HSE06's shift. Tauc's line is fitted where α is 30,000 to 200,000 per cm, and no gap is given where it ends well below the cells' lowest transitions. The index is at 633 nm, from ε∞ in a finite field, with that spectrum's dispersion.", "check_against_measurements": {"summary": "Against measurements on dense films and bulk glasses of oxides and oxynitrides, this method's mean error, and its root-mean-square error in a change, were: density 1% low and 5% (45 cases); Young's modulus 18% low and 21% (29 cases); index 1% high and 3% (34 cases); dielectric constant κ 3% low and 37% (76 cases); Tauc gap 13% low and 23% (31 cases, and 1 with no value). Over amorphous materials of all sorts, they were 1% high and 2% for 50 bond lengths, and 1% high and 13% for 53 coordination numbers. No formation energy or thermal conductivity was compared.", "properties": {"density": {"bar": "met", "least_change_taken_as_resolved": "12%"}, "Young's modulus": {"bar": "missed, with an error in a change of 21% (23% among films), against a bar of 11% and 64% for predicting no change", "least_change_taken_as_resolved": "26%"}, "refractive index": {"bar": "missed, with an error in a change of 4.1% among films, against a bar of 3.5% and 19% for predicting no change", "least_change_taken_as_resolved": "7%"}, "dielectric constant κ": {"bar": "missed, with an error in a change of 37% (45% among films), against a bar of 15% and 90% for predicting no change", "least_change_taken_as_resolved": "57%"}, "Tauc gap": {"bar": "missed, with an error in a change of 23%, against a bar of 9% and 39% for predicting no change", "least_change_taken_as_resolved": "26%"}, "mean bond length": {"bar": "missed, with an error in a change of 2.7% among films, against a bar of 2% and 22% for predicting no change", "least_change_taken_as_resolved": "4%"}, "mean coordination number": {"bar": "missed, with an error in a change of 13% (15% among films), against a bar of 10% and 69% for predicting no change", "least_change_taken_as_resolved": "17%"}}}, "known_limit": "In the comparison with measurements, five of nine films with much La or Zr had a calculated κ of 1.6 to 1.8 times the measured one, though two of LaLuO₃ had a third too little. So a rise in κ that comes from adding either may not be real.", "atoms_in_the_cell": {"Hf": 6, "O": 67, "Ti": 3, "Y": 6, "Zr": 20}, "density_g_per_cm3": 6.373, "youngs_modulus_gpa": 164.531, "mean_coordination": 6.886, "mean_bond_length_angstrom": 2.175, "formation_energy_ev_per_atom": -3.722, "bulk_modulus_gpa": 149.373, "shear_modulus_gpa": 62.492, "failures": [], "structure_from_the_learned_potential": {"cubic_cell_side_angstrom": 10.672, "positions_angstrom": {"Hf": [[4.471, 2.979, 8.386], [6.597, 0.504, 7.31], [6.287, 4.399, 5.885], [1.14, 4.452, 3.974], [8.643, 1.099, 1.633], [9.401, 6.415, 9.818]], "O": [[7.645, 4.744, 4.37], [6.042, 4.131, 9.27], [10.434, 1.103, 5.152], [0.608, 5.065, 10.018], [8.9, 4.404, 10.032], [5.181, 6.921, 2.526], [1.698, 2.541, 0.294], [4.927, 0.45, 0.885], [1.972, 7.817, 5.755], [2.436, 0.474, 5.334], [8.09, 3.986, 6.869], [1.706, 7.666, 9.834], [5.101, 3.573, 4.292], [4.778, 7.922, 6.28], [4.6, 4.81, 7.004], [4.778, 1.082, 3.4], [0.874, 0.196, 9.628], [7.646, 6.815, 8.943], [6.008, 1.413, 9.007], [7.721, 9.679, 8.198], [3.021, 2.655, 6.827], [2.827, 5.81, 3.845], [9.925, 8.063, 5.924], [3.795, 3.703, 2.198], [2.475, 6.583, 7.817], [9.448, 1.835, 10.47], [7.869, 6.532, 0.795], [8.474, 10.29, 3.277], [1.764, 4.901, 5.956], [2.369, 9.395, 7.606], [9.493, 4.174, 2.091], [1.383, 4.571, 1.789], [10.392, 6.152, 7.801], [0.118, 6.26, 3.903], [3.551, 5.751, 0.489], [8.448, 1.5, 8.119], [6.113, 9.245, 3.08], [10.436, 1.783, 2.295], [8.006, 7.2, 3.428], [2.919, 4.1, 9.135], [10.345, 7.2, 0.848], [7.532, 10.557, 0.095], [7.163, 2.408, 0.691], [5.094, 0.21, 5.798], [4.296, 2.659, 0.055], [5.068, 7.043, 8.795], [10.372, 10.211, 7.269], [7.907, 0.957, 5.698], [5.243, 9.623, 8.362], [5.71, 2.499, 6.654], [7.142, 6.584, 6.203], [2.13, 0.1, 1.868], [10.196, 3.897, 5.072], [0.268, 2.891, 7.665], [2.089, 7.925, 1.94], [5.189, 5.912, 4.765], [6.126, 4.572, 1.884], [3.337, 9.504, 10.482], [3.37, 1.185, 8.777], [3.376, 8.832, 3.962], [0.348, 9.579, 3.864], [9.958, 8.474, 9.206], [7.196, 9.208, 5.553], [9.617, 10.024, 0.872], [7.219, 1.811, 3.006], [2.136, 2.644, 4.008], [5.884, 8.571, 0.323]], "Ti": [[5.842, 10.243, 10.175], [3.009, 3.91, 0.504], [4.551, 5.275, 3.067]], "Y": [[5.913, 6.034, 10.507], [0.888, 9.28, 0.515], [9.226, 5.892, 5.67], [4.17, 9.074, 1.942], [7.914, 8.625, 1.588], [1.567, 0.99, 7.513]], "Zr": [[1.367, 4.679, 7.975], [5.5, 2.457, 1.955], [3.467, 8.207, 8.906], [0.525, 8.149, 7.545], [6.592, 7.934, 7.688], [3.438, 6.132, 6.005], [3.941, 2.08, 5.163], [9.396, 2.525, 6.334], [3.495, 9.465, 5.803], [9.399, 10.554, 9.274], [1.544, 6.365, 0.755], [1.132, 0.911, 3.514], [6.567, 0.253, 4.134], [2.944, 0.918, 0.002], [7.638, 2.898, 9.487], [1.357, 7.842, 3.868], [10.507, 3.451, 0.555], [6.311, 7.619, 4.43], [9.391, 9.954, 5.254], [7.958, 5.27, 2.484]]}}, "structure_relaxed_by_dft": {"cubic_cell_side_angstrom": 10.656, "positions_angstrom": {"Hf": [[4.467, 2.975, 8.375], [6.579, 0.516, 7.292], [6.283, 4.4, 5.883], [1.115, 4.447, 3.951], [8.634, 1.102, 1.639], [9.389, 6.41, 9.816]], "O": [[7.641, 4.72, 4.376], [6.03, 4.131, 9.255], [10.433, 1.092, 5.164], [0.622, 5.057, 10.001], [8.897, 4.4, 10.034], [5.169, 6.912, 2.502], [1.695, 2.536, 0.283], [4.925, 0.441, 0.848], [1.971, 7.813, 5.75], [2.433, 0.467, 5.32], [8.068, 3.981, 6.885], [1.66, 7.654, 9.782], [5.084, 3.572, 4.282], [4.771, 7.902, 6.275], [4.581, 4.795, 6.983], [4.754, 1.074, 3.379], [0.895, 0.2, 9.622], [7.645, 6.812, 8.931], [6.005, 1.416, 9.001], [7.683, 9.675, 8.223], [3.002, 2.665, 6.811], [2.814, 5.796, 3.827], [9.893, 8.054, 5.936], [3.797, 3.698, 2.179], [2.49, 6.554, 7.805], [9.44, 1.828, 10.454], [7.872, 6.522, 0.801], [8.464, 10.281, 3.282], [1.736, 4.911, 5.933], [2.362, 9.383, 7.598], [9.508, 4.174, 2.114], [1.388, 4.564, 1.781], [10.377, 6.146, 7.803], [0.107, 6.259, 3.896], [3.559, 5.746, 0.475], [8.432, 1.496, 8.103], [6.116, 9.236, 3.061], [10.431, 1.783, 2.296], [7.985, 7.184, 3.44], [2.91, 4.083, 9.124], [10.337, 7.19, 0.86], [7.53, 10.553, 0.111], [7.164, 2.412, 0.692], [5.084, 0.215, 5.784], [4.289, 2.648, 0.043], [5.069, 7.028, 8.78], [10.353, 10.19, 7.28], [7.894, 0.958, 5.685], [5.223, 9.614, 8.334], [5.7, 2.49, 6.649], [7.116, 6.557, 6.194], [2.144, 0.098, 1.868], [10.169, 3.887, 5.062], [0.258, 2.893, 7.658], [2.103, 7.911, 1.923], [5.178, 5.905, 4.743], [6.125, 4.565, 1.891], [3.308, 9.465, 10.468], [3.373, 1.176, 8.744], [3.402, 8.785, 3.963], [0.356, 9.557, 3.86], [9.922, 8.469, 9.224], [7.179, 9.195, 5.559], [9.603, 10.016, 0.894], [7.204, 1.811, 3.01], [2.132, 2.651, 3.998], [5.886, 8.553, 0.313]], "Ti": [[5.856, 10.223, 10.139], [3.004, 3.901, 0.483], [4.545, 5.264, 3.048]], "Y": [[5.905, 6.038, 10.501], [0.881, 9.264, 0.524], [9.213, 5.888, 5.68], [4.164, 9.08, 1.933], [7.915, 8.61, 1.594], [1.556, 0.995, 7.491]], "Zr": [[1.36, 4.671, 7.954], [5.487, 2.443, 1.938], [3.453, 8.176, 8.885], [0.513, 8.155, 7.563], [6.581, 7.921, 7.677], [3.429, 6.122, 5.98], [3.929, 2.086, 5.146], [9.372, 2.518, 6.318], [3.49, 9.451, 5.801], [9.378, 10.542, 9.272], [1.554, 6.354, 0.738], [1.141, 0.906, 3.513], [6.554, 0.254, 4.125], [2.923, 0.904, 10.637], [7.636, 2.907, 9.465], [1.37, 7.82, 3.854], [10.496, 3.443, 0.559], [6.285, 7.616, 4.422], [9.374, 9.93, 5.238], [7.956, 5.26, 2.493]]}}, "run_times": ["melt and quench on the learned potential PET-MAD-S 1.6 (with VASP's single points, to correct its pressure), 6 runs (97 to 102 atoms): 4,661 to 7,322 s each on 4 vCPUs (AMD EPYC, Intel Xeon).", "r²SCAN+rVV10 relaxation in VASP, 6 runs (97 to 102 atoms): 343 to 780 s each on 16 vCPUs (AMD EPYC, Intel Xeon).", "r²SCAN response to a field in VASP, 4 runs (97 to 102 atoms): 1,155 to 2,263 s each on 16 vCPUs (AMD EPYC, Intel Xeon).", "r²SCAN+rVV10 force constants in VASP, 4 runs (97 to 102 atoms): 573 to 798 s each on 16 vCPUs (AMD EPYC, Intel Xeon).", "r²SCAN+rVV10 elastic constants in VASP, 6 runs (97 to 102 atoms): 1,138 to 1,783 s each on 16 vCPUs (AMD EPYC).", "HSE06 levels in VASP, 4 runs (97 to 102 atoms): 204 to 408 s each on 16 vCPUs (AMD EPYC, Intel Xeon).", "r²SCAN optical spectrum in VASP, 4 runs (97 to 102 atoms): 878 to 2,916 s each on 16 vCPUs (AMD EPYC, Intel Xeon)."]}